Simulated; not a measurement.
{"formula": "Rb2Ag2NpSe4", "space_group": "C2/m", "property": "Mössbauer parameters", "of": {"nucleus": "237Np"}, "method": {"name": "r²SCAN+rVV10", "program": "dft", "known_error": "In our tests its isomer shifts missed 6 measured ones by 6 mm/s on average, of a range of 92."}, "notes": ["The parameters are for atoms at rest. They are calculated with harder PAW data than usual. Velocities are for the γ ray of 59.54 keV. The coupling is eQVzz, for the ground level's tabulated quadrupole moment Q of +3886 mb (Stone, IAEA, INDC(NDS)-0833, 2021).", "The isomer shift is against NpAl₂, from the density at the nucleus by a straight line that is fitted to the measured shifts of 6 sites. So few sites, of which only one is in a metal, make the known error itself unsure. The one of Np(VI) was missed by 16 mm/s when it was left out of the fit. We haven't compared this nucleus's calculated couplings with measured ones.", "Spin–orbit coupling is left out, which can move the gradients at and beside Np. In our tests it moved some heavy elements' by next to nothing, and Bi's in Bi₂Se₃ by over half.", "The gradients are those of the magnetic state, whose order, uneven filling of the orbitals or slight distortion can give a site a gradient or an asymmetry that the structure's symmetry forbids.", "The remaining notes are on the crystal's structure and ground state.", "A partly filled 5f shell has several states in r²SCAN, and a calculation can end in one that is up to 0.1 eV per atom above the lowest, with another gap and another ranking of the magnetic orders.", "The ground state's moments on neptunium are the spins alone, without the orbital moments that spin–orbit coupling brings. The real moments on neptunium, and their order, may be quite different, or they may vanish.", "r²SCAN puts the filled 5f levels of neptunium too high and the empty ones too low, so the real gap may be much wider than r²SCAN's.", "r²SCAN+rVV10 can choose the wrong magnetic order, or give one to a crystal that really has none."], "values": {"sites": {"Np": {"isomer_shift_mm_per_s": 4, "quadrupole_coupling_mm_per_s": null}}}, "structure": {"cell": {"a": 15.424, "b": 4.244, "c": 8.103, "beta": 109.83}, "sites": [["Rb", "4i", 0.1344, 0, 0.5702], ["Ag", "4i", 0.3176, 0, 0.0171], ["Np", "2a", 0, 0, 0], ["Se", "4i", 0.1919, 0, 0.192], ["Se", "4i", 0.4888, 0, 0.2341]], "relaxed_in": "r²SCAN+rVV10", "starting_structure": "a calculated one from the Alexandria database"}, "ground_state": {"method": "r²SCAN+rVV10", "program": "dft", "energy_above_hull_meV_per_atom": 0, "magnetic_order": "antiferromagnetic"}, "notes_on_the_results": {"notes": ["At Np the calculation gives a quadrupole coupling eQVzz of +21.69 mm/s, from Vzz = +11.1 at 62° to its shortest bond (to Se) and η = 0.35, with Vzz in 10²¹ V/m².", "No quadrupole coupling is given as a value, since the f shell may be partly filled, and this calculation can't be relied on for which of its orbitals are filled.", "No hyperfine field is given, since at Np it usually comes mostly from the 5f electrons' orbital moment, which needs spin–orbit coupling."]}, "run_times": {"this_property": ["r²SCAN+rVV10 single point with electric field gradients (18 atoms, 80 k-points, spin-polarised, 800 eV cutoff): 15 min on 16 vCPUs (Intel Xeon)."]}}